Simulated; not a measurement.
{"formula": "Ba2Sm2Fe4O11", "space_group": "Cmmm", "property": "altermagnetism and spin splitting", "method": {"name": "r²SCAN+U (U = 2.5 eV on Fe)", "program": "our DFT code", "known_error": "Its classing of a given order agreed with a second analysis for all 137 antiferromagnets in our tests, so it is as sure as the calculated order and structure."}, "notes": ["The class leaves out the moments of the 4f electrons that are held in the core, and so holds only while those have no order of their own.", "The remaining notes are on the crystal's structure and ground state.", "A measured crystal that otherwise matches it is reported with a distortion to a lower symmetry, which the calculated one lacks.", "Sm is calculated as trivalent, with its 4f electrons held in the core, so their moment and levels are left out. Its PAW file is pslibrary's, regenerated with an added f projector that was set by agreement with VASP.", "Sm's empty 4f level may really lie below the conduction band, and narrow the gap.", "In our tests on oxides, the gap in r²SCAN with a U missed measured ones by 0.5 eV on average, and was about as often too wide as too narrow.", "r²SCAN+U can choose the wrong magnetic order, or give one to a crystal that really has none."], "structure": {"cell": {"a": 7.964, "b": 15.509, "c": 3.887}, "sites": [["Ba", "4e", 0.25, 0.25, 0], ["Sm", "4g", 0.2711, 0, 0], ["Fe", "4j", 0, 0.1235, 0.5], ["Fe", "4j", 0, 0.3765, 0.5], ["O", "2c", 0.5, 0, 0.5], ["O", "4i", 0, 0.0905, 0], ["O", "4i", 0, 0.3831, 0], ["O", "4j", 0, 0.2469, 0.5], ["O", "8q", 0.2413, 0.1037, 0.5]], "relaxed_in": "r²SCAN+U (U = 2.5 eV on Fe)", "starting_structure": "a measured one from the Crystallography Open Database"}, "values": {"is_altermagnet_without_4f_moments": false, "largest_spin_moment_within_a_sphere_without_4f_moments_μB": 3.82}, "ground_state": {"method": "r²SCAN+U", "program": "our DFT code", "energy_above_hull_meV_per_atom": 19, "magnetic_order_without_4f_moments": "antiferromagnetic"}, "notes_on_the_results": {"notes": ["In the calculated order, spins are opposed in all of the Fe1–Fe1 pairs at 3.83 Å and in all of the Fe2–Fe2 pairs at 3.83 Å. An element's sites are numbered as they come in the structure. The real crystal's pattern can be another.", "It isn't an altermagnet, since a translation takes one spin's atoms to the other's, which makes the two spins' bands the same at every k-point. None of the orders that were searched is one.", "The remaining notes are on the crystal's structure and ground state.", "The crystal's relaxation began in space group Pmna with 38 atoms in the primitive cell, and ended within 0.03 Å of the higher symmetry of space group Cmmm."]}}